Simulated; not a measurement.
{"formula": "CaLaCuS3", "space_group": "Pnma", "property": "refractive index and optical absorption", "method": {"name": "r²SCAN by independent particles, moved to HSE06's gap, without excitons, local fields, phonons or spin–orbit coupling", "program": "dft", "known_error": "In our tests on 54 crystals with direct gaps over 1.2 eV, it missed the refractive index measured below the gap by 3% on average, while Abbe numbers were about a quarter too high, and absorption near the edge was often only half the measured."}, "notes": ["r²SCAN misplaces the f levels of La, so the transitions from or to them are unreliable.", "The onsets share the error of HSE06's gap. In our tests on 80 compounds of Cu or Ag, HSE06 missed the measured gap by 0.35 eV on average, and was usually too narrow.", "The remaining notes are on the crystal's structure and ground state.", "r²SCAN puts Cu's and Ag's filled d levels too high, so such a compound's gap is typically 0.6 to 1.1 eV too narrow, and can close."], "structure": {"cell": {"a": 8.011, "b": 3.996, "c": 15.922}, "sites": [["Ca", "4c", 0.0856, 0.25, 0.2227], ["La", "4c", 0.2484, 0.25, 0.9593], ["Cu", "4c", 0.1228, 0.25, 0.6343], ["S", "4c", 0.0103, 0.25, 0.4013], ["S", "4c", 0.1795, 0.25, 0.7774], ["S", "4c", 0.3812, 0.25, 0.571]], "relaxed_in": "r²SCAN", "starting_structure": "a calculated one from the Open Quantum Materials Database"}, "values": {"refractive_index_at_long_wavelengths": 2.58, "electronic_permittivity": 6.68, "refractive_index_at_589_nm": 2.81, "refractive_index_at_589_nm_by_polarisation": {"along a": 2.83, "along b": 2.78, "along c": 2.82}, "birefringence_at_long_wavelengths": 0.034, "birefringence_at_589_nm": 0.049, "abbe_number": null, "onset_of_direct_absorption_at_1_per_μm_eV": 2.57, "onset_above_band_gap_eV": 0.13, "onset_of_direct_absorption_at_10_per_μm_eV": 2.95, "direct_absorption_at_589_nm_per_μm": 0, "efficiency_of_an_ideal_solar_cell_0.5_μm_thick_by_direct_absorption_percent": 11.1}, "ground_state": {"method": "r²SCAN", "program": "dft", "energy_above_hull_meV_per_atom": 26, "magnetic_order": "none"}, "notes_on_the_results": {"notes": ["Every transition is moved up by 0.63 eV, which makes the least direct gap 2.44 eV, as in HSE06. That is also its band gap.", "The transition across r²SCAN's least direct gap, at Γ, is forbidden or nearly so: its Kane energy 2|p|²/m is under 0.01 eV. The first transition at that point whose mean Kane energy is 1 eV or more lies 0.94 eV higher.", "The polarisations' onsets lie close together: their spread, from where one reaches 1 per μm to where all do, is 0.07 eV.", "Up to 9 eV, the mean ε₂, smoothed by 0.1 eV, has peaks of 7.1 at 4.0 eV, 8.0 at 5.7 eV and 7.8 at 8.0 eV.", "The mean index rises by 0.3124 from 656 to 486 nm, for an Abbe number of 5.8, which doesn't count, since the crystal absorbs at or near those wavelengths.", "Sunlight (AM1.5G) offers 6.9 mA/cm² above the band gap of 2.44 eV, of which a film 500 nm thick on a mirror, with no reflection at its front, absorbs 5.6. With only the radiative loss of a perfect absorber with that gap, a film's efficiency would be 11.1%."]}, "run_times": {"this_property": ["HSE06 single point with band energies (24 atoms, 24 k-points, bands at 5 k-points): 32 s on 32 vCPUs (AMD EPYC).", "r²SCAN single point with independent-particle optics (24 atoms, 36 k-points, 18-point k-mesh for the optics, 281 bands, k·p interpolation between the k-points): 2.2 min on 4 vCPUs (AMD EPYC).", "r²SCAN single point with independent-particle optics (24 atoms, 36 k-points, 1 k-point for the optics, 108 empty bands): 43 s on 4 vCPUs (AMD EPYC).", "Together these used 29 vCPU-minutes."]}}